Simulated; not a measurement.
{"formula": "Zn2P2S7", "space_group": "C2", "property": "lattice thermal conductivity", "of": {"temperature_K": 600}, "method": {"name": "the phonons' Boltzmann equation with three-phonon, four-phonon and isotope scattering, and wave-like tunnelling between branches, on forces from r²SCAN", "program": "The DFT code, phono3py 4.13 and FourPhonon 1.3, with our own scripts for the force constants", "known_error": "In our test of r²SCAN near 300 K on 7 crystals with such strongly damped phonons, it was typically a factor of 1.4 from the measured value, and mostly too low."}, "notes": ["The crystal is taken as perfectly ordered, and any mixing of its elements on one kind of site, as in a solid solution, would usually lower the conductivity, and greatly if their masses differ widely.", "The conductivity is a mean over directions, for the perfect lattice as it is at 0 K, whether or not that survives to this temperature.", "The force constants were fitted to the forces in 142 randomly displaced supercells, with Born charges found by perturbation theory with r²SCAN.", "The strongest bonds set the cubic forces' share, which says little of a loosely held atom.", "The carriers' medians are weighted by the heat that each mode carries, and that of the free path needn't be the product of the other two. These medians follow whichever modes still carry the heat, so more scattering can raise them.", "Branches are counted from the lowest at each wavevector.", "The phonons' mesh has 770 wavevectors, and a listed mode's share of the heat is that of all its equivalent wavevectors together. The modes nearest Γ also stand for the longer waves that the mesh misses, so their shares, and those of the lowest frequencies, depend on the mesh. The four-phonon rates are sampled at random, so the lifetime and share of a mode that is scattered mostly that way can be far off.", "Tunnelling between branches is in the conductivity, and is left out of the shares of the heat and of the medians.", "An element's sites are numbered in the order in which the structure lists them.", "Wavevectors q are in the reciprocal axes of the conventional cell.", "The remaining notes are on the crystal's structure and ground state.", "The gap in r²SCAN is typically 20 to 30% too narrow, by our tests."], "caution": "Some of these results are doubtful; see the notes after them.", "values": {"conductivity_W_per_m_K": 2.3, "conductivity_by_axis_W_per_m_K": {"a": 2.7, "b": 1.8, "c": 2.3}, "principal_conductivities_W_per_m_K": [1.8, 2.2, 3.0], "isotopically_pure_conductivity_W_per_m_K": 2.3, "conductivity_in_100_nm_grains_W_per_m_K": 1.6, "conductivity_by_axis_within_one_100_nm_grain_W_per_m_K": {"a": 1.8, "b": 1.2, "c": 1.5}, "frequency_below_which_heat_is_carried_in_100_nm_grains_cm-1": {"50%": 43, "90%": 74}, "percent_of_heat_by_the_lowest_three_branches_in_100_nm_grains": 89, "lattice_thermal_diffusivity_mm2_per_s": 1.3, "isochoric_heat_capacity_MJ_per_m3_K": 1.83, "heat_carriers": {"median_free_path_nm": 44, "median_speed_km_per_s": 2.8, "median_lifetime_ps": 14, "percent_of_heat_capacity_that_carries_half_the_heat": 0.47}, "frequency_below_which_heat_is_carried_cm-1": {"50%": 38, "90%": 66}, "percent_of_heat_by_frequency_cm-1": {"0 to 20": 13, "20 to 30": 22, "30 to 40": 20, "40 to 50": 16, "50 to 60": 13, "60 to 70": 7, "70 to 80": 3, "80 to 90": 1, "over 90": 4}, "percent_of_heat_by_branch": {"1": 38, "2": 32, "3": 23, "4": 2, "5": 0, "6": 0, "7 to 33": 4}, "modes_that_carry_the_most_heat": [{"branch": 1, "at": "q = (0, 0, 1/7)", "equivalent_wavevectors": 2, "frequency_cm-1": 13, "speed_km_per_s": 2.9, "lifetime_ps": 93, "percent_of_heat": 2.9}, {"branch": 3, "at": "q = (0, 1/11, 1/7)", "equivalent_wavevectors": 4, "frequency_cm-1": 38, "speed_km_per_s": 5.0, "lifetime_ps": 17, "percent_of_heat": 2.6}, {"branch": 1, "at": "q = (0, 1/11, 1/7)", "equivalent_wavevectors": 4, "frequency_cm-1": 19, "speed_km_per_s": 3.3, "lifetime_ps": 34, "percent_of_heat": 2.3}, {"branch": 3, "at": "q = (1/5, 0, 0)", "equivalent_wavevectors": 2, "frequency_cm-1": 29, "speed_km_per_s": 4.6, "lifetime_ps": 26, "percent_of_heat": 2.3}, {"branch": 3, "at": "q = (0, 1/11, 0)", "equivalent_wavevectors": 2, "frequency_cm-1": 22, "speed_km_per_s": 4.0, "lifetime_ps": 41, "percent_of_heat": 2.2}, {"branch": 1, "at": "q = (1/5, 1/11, 0)", "equivalent_wavevectors": 4, "frequency_cm-1": 18, "speed_km_per_s": 2.4, "lifetime_ps": 58, "percent_of_heat": 2.2}, {"branch": 2, "at": "q = (1/5, 0, 0)", "equivalent_wavevectors": 2, "frequency_cm-1": 21, "speed_km_per_s": 3.5, "lifetime_ps": 40, "percent_of_heat": 2.1}, {"branch": 2, "at": "q = (0, 1/11, 1/7)", "equivalent_wavevectors": 4, "frequency_cm-1": 24, "speed_km_per_s": 3.0, "lifetime_ps": 34, "percent_of_heat": 1.9}], "heat_capacity_weighted_anharmonic_linewidth_percent_of_frequency": 4.5, "cubic_forces_at_classical_thermal_displacements_percent_of_harmonic": 23, "four_phonon_percent_of_heat_carrying_phonons_scattering": 18, "tunnelling_percent_of_conductivity": 7}, "structure": {"cell": {"a": 10.647, "b": 5.617, "c": 8.294, "beta": 105.78}, "sites": [["Zn", "4c", 0.2048, 0, 0.6484], ["P", "4c", 0.0771, 0.9723, 0.2096], ["S", "2a", 0, 0.204, 0], ["S", "4c", 0.0525, 0.7617, 0.7252], ["S", "4c", 0.1356, 0.2301, 0.3968], ["S", "4c", 0.2201, 0.789, 0.1506]], "relaxed_in": "r²SCAN", "starting_structure": "a calculated one from the Open Quantum Materials Database"}, "ground_state": {"method": "r²SCAN", "program": "dft", "energy_above_hull_meV_per_atom": 9, "magnetic_order": "none"}, "notes_on_the_results": {"notes": ["The direction of the lowest principal value lies along b.", "The conductivity would be 22% higher without four-phonon scattering, and unchanged in the relaxation-time approximation.", "Our own correction for the longest sound waves, which phono3py's mesh samples poorly, gives 15% of the conductivity.", "The grains' walls are taken to scatter every phonon. The conductivity in grains includes 0.17 W/(m K) of tunnelling, which was calculated again with the walls' scattering added to the modes' widths. The values by axis within one grain include tunnelling.", "Tunnelling isn't calculated again for the mean values without four-phonon scattering and with one isotope of each element, but is held at 0.17 W/(m K).", "By the fitted force constants, the lowest optical mode at Γ is 62 cm⁻¹, moving the atoms mostly along a, with 46% of its kinetic energy on Zn, 44% on S (16% on S2 and 14% on S3) and 10% on P; and the lowest mode of the waves that double the cell, at q = (0, 0, 1/2), is 35 cm⁻¹, moving the atoms mostly along a, with 49% of its kinetic energy on S (18% on S3 and 17% on S2), 40% on Zn and 11% on P. Under 40 cm⁻¹ the fit can be off by tens of cm⁻¹, and can hide a weak instability. A mode can be low because its atoms are heavy, so these shares needn't show which atom is held most loosely.", "At 600 K its phonons are strongly damped. Heat then also shifts their frequencies, which is left out, and can change the value by a third or more.", "A separate calculation of its harmonic spectrum, by frozen waves, found no imaginary mode at its own wavevectors."]}, "run_times": {"this_property": ["Drawing of randomly displaced supercells: 1 s on 4 vCPUs (AMD EPYC).", "r²SCAN single point, 108 runs: from 5 s (44 atoms, 2×2×2 k-mesh) to 16 s (33 atoms, 3×3×3 k-mesh) on 16 vCPUs, summing to 16 min.", "r²SCAN single point, 38 runs: from 12 s to 19 s (both of those: 33 atoms, 2×2×2 k-mesh) on 4 vCPUs (AMD EPYC), summing to 9.7 min.", "r²SCAN DFPT permittivity and Born charges with their ground state (11 atoms, 72 k-points, further k-points of its own for the field's response): 11 s on 16 vCPUs (AMD EPYC).", "phono3py and FourPhonon, phonon Boltzmann transport with three-phonon scattering and randomly sampled four-phonon processes, after a fit of force constants to given forces (11 atoms, 770 three-phonon q-points): 6.4 min on 16 vCPUs (AMD EPYC).", "Together these used 6.5 vCPU-hours."]}}